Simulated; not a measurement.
{"formula": "RbReCl6", "space_group": "R-3", "property": "plasma frequency and Fermi velocity", "method": {"name": "r²SCAN+rVV10", "program": "The DFT code and BoltzTraP2 26.3.1", "known_error": "In our tests on 28 metals, its plasma frequencies missed the measured ones by 13% in the median and were mostly too high, most of all in the magnets Fe and FeSn, at 1.7 and 2.6 times the measured."}, "notes": ["BoltzTraP2 interpolated the bands from 1476 irreducible k-points. The sums over the Fermi surface are at 300 K, without spin–orbit coupling. The plasma frequency is Drude's, unscreened. All electrons are taken to have one mean free path λ, which isn't calculated. Correlations that make electrons heavier are left out.", "These are the figures of the magnetic order that is given, and can change much with that order.", "The remaining notes are on the crystal's structure and ground state.", "Without a U, r²SCAN+rVV10 can turn an insulating oxide or halide with moments into a metal.", "The magnetic orders were compared without spin–orbit coupling, which is strong on Re, and can change which is lowest.", "r²SCAN+rVV10 can give a metal moments that are too large, or that the real one lacks, and can choose the wrong order."], "caution": "The crystal's structure or ground state is in some doubt; see the notes after the results.", "structure": {"cell": {"a": 9.151, "c": 8.463}, "sites": [["Rb", "3a", 0, 0, 0], ["Re", "3b", 0, 0, 0.5], ["Cl", "18f", 0.0525, 0.2272, 0.659]], "relaxed_in": "r²SCAN+rVV10", "starting_structure": "a calculated one, made by putting other elements into a structure from the Materials Project or the Crystallography Open Database and relaxing it with the learned potential PET-OMat"}, "values": {"plasma_frequency_eV": 0.87, "rms_fermi_velocity_1e5_m_per_s": 1.41, "resistivity_times_mean_free_path_1e-16_ohm_m2": 97.4, "lowest_plasma_frequency_eV": 0.67, "highest_plasma_frequency_eV": 0.95, "resistivity_times_mean_free_path_along_best_axis_1e-16_ohm_m2": 81.8, "resistivity_times_mean_free_path_along_worst_axis_1e-16_ohm_m2": 158, "spin_polarisation_of_current_percent": 100}, "ground_state": {"method": "r²SCAN+rVV10", "program": "dft", "energy_above_hull_meV_per_atom": 9, "magnetic_order": "ferromagnetic"}, "notes_on_the_results": {"notes": ["The plasma frequency is 0.95 eV in the ab plane and 0.67 along c, with a root mean square of 0.87.", "The resistivity times λ is 81.8 × 10⁻¹⁶ Ω m² in the ab plane and 158 along c, with a harmonic mean of 97.4.", "The mean plasma frequency is 0.87 eV for the majority spin and 0.00 eV for the minority spin, which add in squares. In these sums the two spins have 0.37 and 0.00 states per eV and atom. With one relaxation time, the current's spin polarisation is 100%, in favour of the majority spin.", "The remaining notes are on the crystal's structure and ground state.", "Another structure of this formula, one from Alexandria in space group C2/c, lies 8 meV per atom below the crystal.", "The Re ions lie on a symmetry axis and, by a rough count from the net moment, may have their d level partly filled. Uniform strains that split it led to no clearly lower state, but no run started from a Jahn–Teller distortion that alternates from ion to ion. So r²SCAN+rVV10 could have missed a gap that needs such a distortion, or an order of the orbitals or charges.", "Spin–orbit coupling takes the ground state's density of states at the Fermi level from 0.42 to 0.32 per eV per atom."]}, "run_times": {"this_property": ["r²SCAN+rVV10 single point with band energies, 6 runs (8 atoms, 1,024 k-points, spin-polarised): from 20 s (bands at 59 k-points) to 51 s (bands at 738 k-points) on 16 vCPUs (Intel Xeon), summing to 3.4 min.", "BoltzTraP2, band interpolation and Boltzmann transport, 3 runs (8 atoms, 3 bands): from 2 s (59 irreducible k-points) to 12 s (1,476 irreducible k-points) on 4 vCPUs (Intel Xeon), summing to 16 s.", "Together these used 56 vCPU-minutes."]}}